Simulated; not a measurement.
{"film": "amorphous Ga–Zn oxide (Ga:Zn = 2:1)", "defect": "one added H", "method": "Plane-wave PAW DFT in VASP 6.6.1, with the potentials In_d, Ga_d_GW, Zn, O and H, at 450 eV, in a periodic amorphous cell of about 72 metal atoms, made self-consistent at the one k-point (¼, ¼, ¼). Each run begins with a rough one in PBEsol, which in a charged cell gives a BRMIX warning, as it starts from neutral atoms. Every run is a single point at a structure that r²SCAN relaxed in our DFT code, in a cell that a learned potential had quenched. A defect's structure is a minimum from a search about one site. It needn't be the lowest there, nor its charge the stable one. The cell has one defect for about 100 O, and a uniform background cancels any charge. Its O are matched to the perfect film's by the least movement, which also names any vacant site, and a distance from the defect is from the nearest of that site and its H. The O K edge is the absorption of X-rays by one O's 1s electron, in the dipole approximation, as the mean of three polarisations. The cell is made self-consistent, without spin, with a whole 1s electron or half of one taken from that O and from the cell, in the meta-GGA r²SCAN or LAK. With that density held, the empty levels are found at four special k-points. A line's energy is its level, plus the cost in total energy of the whole hole in the same functional, plus one constant for each method, which puts crystalline ZnO's highest peak at 537.6 eV, the median of seven published spectra, which span 1.1 eV. Lines are Gaussians, 1 eV wide at half height, and there are no vibrations or excitations of a second electron. Everything is for 528 to 548 eV. The edge is where the cross-section first reaches 0.25 Mb, the mean energy is weighted by it, and a peak is a maximum that stands out by 3% of the highest. An initial-state shift is the depth of r²SCAN's 1s level with no hole, less the mean in the perfect cell. For that, the levels of the half of the atoms that lie furthest from the defect are aligned with the perfect cell's. The O is the hydroxyl's, or at a vacancy the one within 4 Å whose level the vacancy changes most, up or down. It's compared with the O at the same site of the perfect film. A film's spectrum would be the mean over all its O. The initial-state shifts aren't corrected for the charged defect's periodic images or background. In, Ga and Zn count as bonded to O within 2.65, 2.35 and 2.5 Å, and to H within 2.45, 2.2 and 2.25, and H to O within 1.3.", "film's_making": "The film is modelled by 8 cubic, periodic and stoichiometric cells of 168 atoms, with no surface and no hydrogen of their own. A learned potential cooled each from a melt, at 10 K/ps from 1,900 to 700 K, at no pressure. r²SCAN relaxed the cells to zero pressure, though a cube keeps a shear stress of about 1 GPa, and aged them: it put a vacancy (neutral, and +2) or a proton at each O, or a hydride beside each metal atom, relaxed, undid that and relaxed again, and kept any form that was over 0.04 eV lower with no O–O or metal–metal bond. A wider search can still find lower ones. A sputtered or ALD film isn't made so, and its structure may differ.", "known_errors": "At three sites in r²SCAN with a whole hole, a 3×3×3 mesh in place of the four k-points changed the cross-section by 1% on average, and moved the edge and peaks by at most 0.1 eV, though a faint peak can come or go. No larger cell was tried, and no second code has repeated a spectrum.", "lab_check": "Six measured peaks of crystalline β-Ga₂O₃, In₂O₃ and Mg(OH)₂ were compared with our nearest ones. On the scale that we had fixed beforehand, from the highest peaks of ZnO and MgO, r²SCAN's with a whole hole were 1.0 eV off on average, or 30% of the peaks' spacing, which misses our bar of 15%. That matched different peaks of MgO, so after seeing the spectra we set the scale here on ZnO alone. On it the miss is 0.5 eV (15%) with a whole hole in either functional, which is no fresh test. Half a hole does as well on the oxides, but gives no separate first peak in the hydroxide. The heights weren't checked, and we found no measured spectrum of a film like these or of a defect.", "series": "O K edges: added H atoms in amorphous Ga–Zn oxide (Ga:Zn = 2:1)", "cell": {"name": "cell 2, site 87", "atoms_with_no_defect": "Ga48 Zn24 O96", "side_Å": 12.77, "film's_density_g/cm³": 5.08}, "charge": "+1", "hydrogen_is": "a hydroxyl", "atoms_within_4_Å_of_the_defect_or_described_below,_by_their_numbers_in_this_cell,_xyz_in_Å": "H 168: 0.00 0.00 0.00; O 87: 0.56 0.77 -0.24; O 101: -1.16 -1.44 0.79; Ga 11: -0.48 2.38 0.01; Ga 1: 2.15 0.72 1.00; O 82: 1.11 -0.06 2.33; Zn 53: -2.53 -0.27 1.19; Zn 63: 0.19 -1.77 2.23; O 93: -2.18 1.87 0.72; Zn 71: -0.10 1.32 2.97; O 148: -1.62 2.30 -1.67; O 88: 0.07 2.85 1.79; O 167: 2.97 1.90 -0.36; Zn 58: 0.30 -2.06 -2.90; O 107: -3.32 -0.08 -1.40; Ga 46: -3.15 1.66 -0.88; O 83: -1.99 0.53 3.04; O 129: 1.47 -0.66 -3.40; O 120: 3.64 -0.62 0.76; O 140: 1.02 -3.40 1.31; Zn 48: -2.34 -2.92 0.56; O 90: 1.24 -3.23 -1.75; Zn 59: 0.75 1.06 -3.66; O 144: 0.39 3.81 -0.79", "about_this_form": ["The film doesn't go back once this defect is undone, so its changes include a lasting rearrangement."], "O": "atom 87", "is": "a hydroxyl's O", "neighbours_(and_how_many_O_each_metal_has)": "Ga at 1.94 Å (5 O), Ga at 2.01 Å (5 O); H at 0.983 Å", "from_the_defect_Å": 0.98, "in_the_perfect_film": "Ga at 1.90 Å (5 O), Zn at 1.90 Å (4 O), Zn at 1.95 Å (4 O)", "moved_from_there_Å": 0.82, "initial-state_shift_in_r²SCAN_eV": 0.58, "of_which_the_change_from_the_perfect_film_eV": 1.08, "absorption_in_the_perfect_film": {"cross-section_in_Mb_at_every_0.5_eV_from_528_eV": {"r²SCAN, whole hole": "0.00 0.00 0.00 0.00 0.00 0.00 0.03 0.10 0.25 0.41 0.59 0.79 0.84 0.91 1.05 1.05 0.89 0.79 0.75 0.66 0.67 0.76 0.76 0.70 0.64 0.61 0.58 0.53 0.46 0.39 0.37 0.34 0.32 0.34 0.38 0.34 0.28 0.28 0.31 0.33 0.34", "r²SCAN, half a hole": "0.00 0.00 0.00 0.00 0.00 0.02 0.06 0.15 0.28 0.41 0.55 0.64 0.66 0.77 0.95 1.05 1.06 1.01 0.93 0.84 0.84 0.88 0.90 0.87 0.84 0.84 0.83 0.76 0.64 0.54 0.47 0.40 0.39 0.44 0.43 0.35 0.33 0.36 0.37 0.38 0.39", "LAK, whole hole": "0.00 0.00 0.00 0.00 0.00 0.01 0.05 0.15 0.31 0.43 0.61 0.75 0.76 0.87 1.03 0.99 0.85 0.76 0.71 0.63 0.66 0.76 0.76 0.67 0.60 0.59 0.56 0.52 0.44 0.38 0.37 0.35 0.33 0.35 0.36 0.30 0.25 0.27 0.31 0.32 0.33"}, "peaks_in_eV_(and_Mb)": {"r²SCAN, whole hole": "535.2 (1.08), 538.7 (0.78), 545.0 (0.38)", "r²SCAN, half a hole": "535.7 (1.07), 538.9 (0.90), 544.6 (0.45)", "LAK, whole hole": "535.1 (1.04), 538.7 (0.78), 544.8 (0.37)"}, "edge_eV": {"r²SCAN, whole hole": 532.0, "r²SCAN, half a hole": 531.88, "LAK, whole hole": 531.81}, "mean_energy_eV": {"r²SCAN, whole hole": 538.54, "r²SCAN, half a hole": 538.92, "LAK, whole hole": 538.49}}, "absorption_with_the_defect": {"cross-section_in_Mb_at_every_0.5_eV_from_528_eV": {"r²SCAN, whole hole": "0.00 0.00 0.00 0.00 0.00 0.00 0.00 0.00 0.00 0.01 0.04 0.11 0.27 0.51 0.82 1.10 1.26 1.32 1.37 1.38 1.36 1.12 0.80 0.67 0.66 0.61 0.55 0.52 0.49 0.47 0.44 0.42 0.43 0.44 0.44 0.41 0.37 0.36 0.38 0.36 0.36", "r²SCAN, half a hole": "0.00 0.00 0.00 0.00 0.00 0.00 0.00 0.00 0.01 0.02 0.06 0.12 0.20 0.34 0.50 0.65 0.83 1.00 1.07 1.17 1.27 1.25 1.12 1.10 1.12 1.05 0.95 0.84 0.74 0.67 0.59 0.57 0.57 0.58 0.56 0.49 0.45 0.47 0.44 0.42 0.42", "LAK, whole hole": "0.00 0.00 0.00 0.00 0.00 0.00 0.00 0.00 0.00 0.01 0.04 0.12 0.28 0.52 0.80 1.06 1.25 1.32 1.42 1.39 1.31 1.07 0.76 0.61 0.61 0.59 0.55 0.53 0.50 0.46 0.43 0.40 0.42 0.44 0.45 0.42 0.38 0.36 0.37 0.36 0.34"}, "peaks_in_eV_(and_Mb)": {"r²SCAN, whole hole": "537.7 (1.39)", "r²SCAN, half a hole": "538.2 (1.28)", "LAK, whole hole": "537.1 (1.43), 544.9 (0.45)"}, "edge_eV": {"r²SCAN, whole hole": 533.96, "r²SCAN, half a hole": 534.2, "LAK, whole hole": 533.92}, "mean_energy_eV": {"r²SCAN, whole hole": 539.44, "r²SCAN, half a hole": 540.23, "LAK, whole hole": 539.43}}, "change_from_the_perfect_film_eV": {"edge": {"r²SCAN, whole hole": 1.96, "r²SCAN, half a hole": 2.32, "LAK, whole hole": 2.11}, "mean energy": {"r²SCAN, whole hole": 0.9, "r²SCAN, half a hole": 1.31, "LAK, whole hole": 0.93}}, "run_times": ["r²SCAN ground state, with core levels and field gradients, in VASP, 2 runs (168 to 169 atoms): 451 to 506 s each on 16 vCPUs (AMD EPYC, Intel Xeon).", "r²SCAN single point with a core hole, and its absorption at that density, in VASP, 2 runs (168 to 169 atoms): 2,236 to 2,457 s each on 16 vCPUs (AMD EPYC).", "r²SCAN single point with half a core hole, and its absorption at that density, in VASP, 2 runs (168 to 169 atoms): 1,742 to 2,504 s each on 16 vCPUs (AMD EPYC, Intel Xeon).", "LAK single point with a core hole, and its absorption at that density, in VASP, 2 runs (168 to 169 atoms): 1,576 to 3,946 s each on 16 vCPUs (Intel Xeon).", "LAK ground state, with core levels and field gradients, in VASP, 2 runs (168 to 169 atoms): 470 to 613 s each on 16 vCPUs (AMD EPYC)."]}